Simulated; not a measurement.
{"formula": "CsPdF3", "space_group": "Pm-3m", "property": "lattice thermal conductivity", "of": {"temperature_K": 300}, "method": {"name": "the phonons' Boltzmann equation with three-phonon, four-phonon and isotope scattering but none by spins, and wave-like tunnelling between branches, on forces from r²SCAN", "program": "The DFT code, phono3py 4.13 and FourPhonon 1.3, with our own scripts for the force constants", "known_error": "In our test of r²SCAN near 300 K on 44 crystals that are bonded in three dimensions, it lay typically 13% above single crystals' measured values and 50% above polycrystals', and one in ten was off by a factor of 2. None of those was a metal or a magnet, or held hydrogen."}, "notes": ["The crystal is taken as perfectly ordered, and any mixing of its elements on one kind of site, as in a solid solution, would usually lower the conductivity, and greatly if their masses differ widely.", "The conductivity is a mean over directions, for the perfect lattice as it is at 0 K, whether or not that survives to this temperature.", "The force constants were fitted to the forces in 46 randomly displaced supercells, with Born charges found by perturbation theory with PBEsol+U, on the crystal as relaxed in that, with a U of 3.5 eV on Pd.", "The forces are those of the antiferromagnetic state that was calculated, at 0 K. Heat that the spins carry is left out, and so is their scattering of phonons. That scattering would lower the lattice's part, above all where the spins are disordered. In our test at 300 K, MnF₂, MnO and MnTe, and NiO and Fe₂O₃ with a U, came out at 0.7 to 1.4 times their measured conductivities, but Cr₂O₃ at 3.4 times.", "The strongest bonds set the cubic forces' share, which says little of a loosely held atom.", "The carriers' medians are weighted by the heat that each mode carries, and that of the free path needn't be the product of the other two. These medians follow whichever modes still carry the heat, so more scattering can raise them.", "Branches are counted from the lowest at each wavevector.", "The phonons' mesh has 2,197 wavevectors, and a listed mode's share of the heat is that of all its equivalent wavevectors together. The modes nearest Γ also stand for the longer waves that the mesh misses, so their shares, and those of the lowest frequencies, depend on the mesh.", "Tunnelling between branches is in the conductivity, and is left out of the shares of the heat and of the medians.", "The heat capacity and the diffusivity too are the vibrations' alone.", "Wavevectors q are in the reciprocal axes of the conventional cell.", "The remaining notes are on the crystal's structure and ground state.", "r²SCAN can choose the wrong magnetic order, or give one to a crystal that really has none."], "caution": "The crystal's structure or ground state is in some doubt; see the notes after the results.", "values": {"conductivity_W_per_m_K": 3.2, "isotopically_pure_conductivity_W_per_m_K": 3.2, "conductivity_in_100_nm_grains_W_per_m_K": 2.7, "frequency_below_which_heat_is_carried_in_100_nm_grains_cm-1": {"50%": 98, "90%": 184}, "percent_of_heat_by_the_lowest_three_branches_in_100_nm_grains": 44, "lattice_thermal_diffusivity_mm2_per_s": 1.4, "isochoric_heat_capacity_MJ_per_m3_K": 2.28, "heat_carriers": {"median_free_path_nm": 8.1, "median_speed_km_per_s": 2.2, "median_lifetime_ps": 4.0, "percent_of_heat_capacity_that_carries_half_the_heat": 3.8}, "frequency_below_which_heat_is_carried_cm-1": {"50%": 78, "90%": 174}, "percent_of_heat_by_frequency_cm-1": {"0 to 25": 9, "25 to 50": 23, "50 to 75": 17, "75 to 100": 8, "100 to 125": 20, "125 to 150": 8, "150 to 175": 5, "175 to 200": 3, "200 to 225": 1, "225 to 250": 1, "over 250": 4}, "percent_of_heat_by_branch": {"1": 17, "2": 14, "3": 20, "4": 18, "5": 12, "6": 5, "7 to 15": 13}, "modes_that_carry_the_most_heat": [{"branch": 3, "at": "q = (1/13, 1/13, 0)", "equivalent_wavevectors": 12, "frequency_cm-1": 36, "speed_km_per_s": 4.2, "lifetime_ps": 18, "percent_of_heat": 4.5}, {"branch": 3, "at": "q = (1/13, 0, 0)", "equivalent_wavevectors": 6, "frequency_cm-1": 28, "speed_km_per_s": 4.5, "lifetime_ps": 20, "percent_of_heat": 3.5}, {"branch": 1, "at": "q = (1/13, 0, 0)", "equivalent_wavevectors": 6, "frequency_cm-1": 12, "speed_km_per_s": 2.1, "lifetime_ps": 63, "percent_of_heat": 2.4}, {"branch": 2, "at": "q = (1/13, 0, 0)", "equivalent_wavevectors": 6, "frequency_cm-1": 12, "speed_km_per_s": 2.1, "lifetime_ps": 63, "percent_of_heat": 2.4}, {"branch": 3, "at": "q = (2/13, 1/13, 0)", "equivalent_wavevectors": 24, "frequency_cm-1": 56, "speed_km_per_s": 3.5, "lifetime_ps": 7.9, "percent_of_heat": 2.2}, {"branch": 1, "at": "q = (1/13, 1/13, 0)", "equivalent_wavevectors": 12, "frequency_cm-1": 18, "speed_km_per_s": 2.1, "lifetime_ps": 36, "percent_of_heat": 2.2}, {"branch": 3, "at": "q = (2/13, 1/13, 1/13)", "equivalent_wavevectors": 24, "frequency_cm-1": 59, "speed_km_per_s": 3.4, "lifetime_ps": 7.3, "percent_of_heat": 1.8}, {"branch": 3, "at": "q = (1/13, 1/13, 1/13)", "equivalent_wavevectors": 8, "frequency_cm-1": 43, "speed_km_per_s": 4.0, "lifetime_ps": 13, "percent_of_heat": 1.8}], "heat_capacity_weighted_anharmonic_linewidth_percent_of_frequency": 3.1, "cubic_forces_at_classical_thermal_displacements_percent_of_harmonic": 29, "four_phonon_percent_of_heat_carrying_phonons_scattering": 10, "tunnelling_percent_of_conductivity": 6}, "structure": {"cell": {"a": 4.37}, "sites": [["Cs", "1a", 0, 0, 0], ["Pd", "1b", 0.5, 0.5, 0.5], ["F", "3c", 0, 0.5, 0.5]], "relaxed_in": "r²SCAN", "starting_structure": "a calculated one from the Open Quantum Materials Database"}, "ground_state": {"method": "r²SCAN", "program": "dft", "energy_above_hull_meV_per_atom": 0, "magnetic_order": "antiferromagnetic"}, "notes_on_the_results": {"notes": ["The conductivity would be 14% higher without four-phonon scattering, and 1% lower in the relaxation-time approximation.", "Our own correction for the longest sound waves, which phono3py's mesh samples poorly, gives 7% of the conductivity.", "The grains' walls are taken to scatter every phonon. The conductivity in grains includes 0.19 W/(m K) of tunnelling, which was calculated again with the walls' scattering added to the modes' widths.", "Tunnelling isn't calculated again for the mean values without four-phonon scattering and with one isotope of each element, but is held at 0.19 W/(m K).", "By the fitted force constants, the lowest optical mode at Γ is 94 cm⁻¹, with 53% of its kinetic energy on Cs and 38% on Pd; and the lowest mode of the waves that double the cell, at X, is 65 cm⁻¹, moving the atoms mostly across the wavevector, with 95% of its kinetic energy on Cs. A mode can be low because its atoms are heavy, so these shares needn't show which atom is held most loosely.", "A separate calculation of its harmonic spectrum, by frozen waves, found no imaginary mode at its own wavevectors.", "The remaining notes are on the crystal's structure and ground state.", "Without a U, the gap in r²SCAN of a compound with moments on an open d shell can be several times too narrow."]}, "run_times": {"this_property": ["Drawing of randomly displaced supercells: 1 s on 4 vCPUs (AMD EPYC).", "r²SCAN single point, 50 runs (spin-polarised): from 9 s (30 atoms, 12 k-points) to 47 s (50 atoms, 2×2×2 k-mesh) on 16 vCPUs, summing to 20 min.", "PBEsol+U single point, 2 runs (10 atoms, spin-polarised): 9 s (4×4×4 k-mesh) and 13 s (6×6×6 k-mesh) on 4 vCPUs (Intel Xeon).", "PBEsol+U relaxation (10 atoms, 4×4×4 k-mesh, spin-polarised, 5 steps): 12 s on 4 vCPUs (Intel Xeon).", "PBEsol+U single point with band energies, 5 runs (10 atoms, 6×6×6 k-mesh, spin-polarised): from 13 s (bands at 30 k-points) to 21 s (bands at 31 k-points) on 4 vCPUs (Intel Xeon), summing to 84 s.", "PBEsol+U DFPT permittivity and Born charges with their ground state (10 atoms, 5×5×5 k-mesh, further k-points of its own for the field's response, spin-polarised): 28 s on 16 vCPUs (Intel Xeon).", "phono3py and FourPhonon, phonon Boltzmann transport with three-phonon scattering and randomly sampled four-phonon processes, after a fit of force constants to given forces (5 atoms, 2,197 three-phonon q-points): 64 s on 16 vCPUs (AMD EPYC).", "Together these used 6.0 vCPU-hours."]}}